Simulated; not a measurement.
{"formula": "Cs2AuVS4", "space_group": "Fddd", "property": "relaxed structure and formation energy", "method": {"name": "r²SCAN+rVV10", "program": "dft"}, "notes": ["A learned potential took the relaxation's first steps, and DFT finished it. No distortion of lower symmetry was looked for, except any that an order of spins or orbitals brings, so the crystal may be unstable against one.", "The values with spin–orbit coupling rest on a further run, with no atom moved. All the others leave it out.", "The hull is built from a list of measured and predicted phases of these elements, in the same method. Most of those were relaxed by a learned potential and then loosely by DFT, which in a few left the potential's cell as it was.", "In our tests the cohesive energies of 22 transition metals missed by 0.4 eV per atom on average, and a compound carries its elements' errors in proportion.", "The formation energy is relative to bcc Cs, fcc Au, bcc V and orthorhombic S₈.", "Our list of phases has no other structure of this formula, so none was compared.", "The gap in r²SCAN+rVV10 is typically 20 to 30% too narrow, by our tests."], "values": {"formation_energy_eV_per_atom": -1.109, "energy_above_hull_meV_per_atom": 16, "cohesive_energy_eV_per_atom": 3.94, "band_gap_eV": 1.23, "gap_is_direct": false, "least_direct_gap_eV": 1.35, "density_g_per_cm3": 4.55, "volume_Å3_per_atom": 29.31, "magnetic_order": "none", "formation_energy_with_spin_orbit_eV_per_atom": -1.111, "band_gap_with_spin_orbit_eV": 1.22, "least_direct_gap_with_spin_orbit_eV": 1.33, "dimensions_of_bonding": 3, "is_polar": false, "nearest_neighbours_Å": {"V–S": 2.18, "Au–S": 2.46, "Cs–S": 3.43}, "neighbours": {"Cs": "8 S at 3.43 to 3.79 Å", "Au": "4 S at 2.46 Å and 2 V at 2.84 Å [AuS₄ tetrahedron, angles 96 to 117°]", "V": "4 S at 2.18 Å and 2 Au at 2.84 Å [VS₄ tetrahedron, angles 106 to 114°]", "S": "1 V at 2.18 Å, 1 Au at 2.46 Å (V–S–Au 75°) and 4 Cs at 3.43 to 3.79 Å"}, "lowest_mixture_of_other_formulas": [{"formula": "Cs3VS4", "space_group": "Pnma", "share_of_atoms": 0.667, "formation_energy_eV_per_atom": -1.453, "structure_is_from": "the Materials Project"}, {"formula": "AuS", "space_group": "C2/m", "share_of_atoms": 0.167, "formation_energy_eV_per_atom": -0.089, "structure_is_from": "our own calculations"}, {"formula": "AuVS2", "space_group": "P6_3/mmc", "share_of_atoms": 0.167, "formation_energy_eV_per_atom": -0.844}], "energy_above_that_mixture_meV_per_atom": 16}, "structure": {"origin_choice": 2, "cell": {"a": 5.672, "b": 13.945, "c": 23.712}, "sites": [["Cs", "16g", 0.125, 0.125, 0.3016], ["Au", "8a", 0.125, 0.125, 0.125], ["V", "8b", 0.125, 0.125, 0.625], ["S", "32h", 0.0842, 0.2812, 0.821]], "relaxed_in": "r²SCAN+rVV10", "before_relaxation": {"source": "a calculated one from the Alexandria database", "space_group": "Fddd", "origin_choice": 2, "cell": {"a": 5.727, "b": 14.379, "c": 24.562}, "sites": [["Cs", "16g", 0.125, 0.125, 0.3012], ["Au", "8a", 0.125, 0.125, 0.125], ["V", "8b", 0.125, 0.125, 0.625], ["S", "32h", 0.0827, 0.2833, 0.8223]]}}, "notes_on_the_results": {"notes": ["Through its 4 S, Au shares edges with 2 V. Through its 4 S, V shares edges with 2 Au. That count leaves out Cs.", "No moments survive from a start with parallel spins.", "The band gap is indirect, from a point near k = (0.53, 0, 0.06) to Γ. The least direct gap lies at a point near k = (0.51, 0, 0). Here k is in the reciprocal axes of the conventional cell."], "on_the_method": {"known_error": "On compounds with a large volume per atom in our tests, it missed measured formation enthalpies by 0.06 eV per atom and volumes by 1.7% on average. Its competing phases and elements may have used any of our builds. Put on one zero, their energies agreed within 0.13 meV per atom in nine of ten, but about one magnetic run in fifty ended in another state."}}, "run_times": {"relaxation_and_ground_state": ["The learned potential PET-OMat, first guess at the structure, which DFT may not use (16 atoms): 7 s on 4 vCPUs (AMD EPYC).", "r²SCAN+rVV10 single point, 3 runs (16 atoms): from 16 s (20 k-points) to 38 s (20 k-points, spin-polarised) on 4 vCPUs (Intel Xeon), summing to 83 s.", "r²SCAN+rVV10 relaxation (16 atoms, 20 k-points, 6 steps): 20 s on 16 vCPUs (Intel Xeon).", "r²SCAN+rVV10 single point with band energies, 3 runs (16 atoms, 20 k-points): from 16 s (bands at 47 k-points) to 27 s (bands at 64 k-points) on 16 vCPUs (Intel Xeon), summing to 59 s.", "r²SCAN+rVV10+SOC single point with band energies (16 atoms, 20 k-points, bands at 13 k-points): 20 s on 16 vCPUs (Intel Xeon).", "Together these used 32 vCPU-minutes."]}}